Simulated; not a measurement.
{"formula": "Cu2TiSe3", "space_group": "C2/m", "property": "point defect", "of": {"defect": "Br on Se's site", "site": ["Se", "4i", 0.0901, 0, 0.8431]}, "method": {"name": "r²SCAN supercell at one k-point, searched from several starting structures in PBEsol, corrected for its size, and set against HSE06's band edges", "program": "VASP 6.6.1, with our DFT code for the band edges and the permittivity, and pydefect 0.10.1 for the correction"}, "notes": ["Charges from +1 to −1 were calculated, in a supercell of 48 atoms whose images lie 10.1 Å apart. There, at one mean-value k-point, away from Γ, VASP relaxed twelve defect structures with PBEsol, and then, with r²SCAN, the best at each charge that the defect held. A relaxation stops, often at its first step in the second functional, once it is predicted to gain under 4 meV more in the first or 8 meV in the second, and that gain is counted. One that runs out of steps may have up to 50 meV left. The size correction (after Kumagai and Oba) uses a static permittivity of 12 to 31 by axis, from our DFT code's perturbation theory with r²SCAN. That functional gives this crystal a direct gap of only 0.47 eV, so the permittivity is a rough one, from a coarse k-mesh that avoids the points of high symmetry. Of three sites it is on the one that is lowest at a charge of +1, by 0.08 and 0.26 eV in PBEsol. Its other charges were started only there, and on another site its levels may differ.", "Br₂ is taken as no richer than at 1000 K and 1 bar, and all else is at 0 K.", "Only the nearest neighbours are listed, so longer bonds may be left out.", "The remaining notes are on the crystal's structure and ground state.", "r²SCAN puts Cu's and Ag's filled d levels too high, so such a compound's gap is typically 0.6 to 1.1 eV too narrow, and can close."], "caution": "Some of these results are doubtful; see the notes after them.", "structure": {"cell": {"a": 18.724, "b": 3.758, "c": 6.691, "beta": 95.09}, "sites": [["Cu", "4i", 0.0418, 0, 0.1635], ["Cu", "4i", 0.2898, 0, 0.5626], ["Ti", "4i", 0.3532, 0, 0.9427], ["Se", "4i", 0.0901, 0, 0.8431], ["Se", "4i", 0.2448, 0, 0.2107], ["Se", "4i", 0.4172, 0, 0.6409]], "relaxed_in": "r²SCAN", "starting_structure": "a calculated one, made by putting other elements into a structure from the Materials Project or the Crystallography Open Database and relaxing it with the learned potential PET-OMat"}, "values": {"host_band_gap_eV": 0.84, "stable_charges": [1, 0], "further_charges_may_be_stable": true, "transition_levels": [{"charges": "+1/0", "above_valence_band_eV": 0.74, "below_conduction_band_eV": 0.1, "kind": "shallow donor"}], "formation_energy_with_fermi_level_at_valence_band_top_eV": {"+1": 0.19, "0": 0.93}, "formation_energy_with_fermi_level_in_mid_gap_eV": 0.61, "growth_for_these_energies": {"favours_the_defect": "most", "chemical_potentials_from_elements_at_0_K_eV": {"Br": -1.09, "Se": -0.67}, "in_equilibrium_with": ["elemental Cu", "solid TiBr₃ (structure by analogy)"]}}, "ground_state": {"method": "r²SCAN", "program": "our DFT code", "energy_above_hull_meV_per_atom": 0, "magnetic_order": "none"}, "notes_on_the_results": {"notes": ["Aligned by the mean electrostatic potential, HSE06's valence-band top lies 0.35 eV below r²SCAN's, and its conduction-band bottom 0.16 eV above r²SCAN's, whose gap is 0.33 eV with the supercell's settings. Unless it is said below, a deep level stays put while those edges move, so its depth changes by that edge's shift.", "The level (+1/0) is shallow: no deeper state of its electron was found by a search that began in PBEsol, and a hydrogen-like model with a calculated band mass of 2.3 free-electron masses binds it by roughly 0.099 eV.", "At a charge of +1, it has 2 Cu at 2.54 to 2.59 Å and 2 Ti at 2.71 to 2.74 Å, where Se had 2 Cu at 2.40 to 2.47 Å and 2 Ti at 2.54 Å.", "At a charge of −1 the extra electrons spread widely from each of the search's usual starting structures that settled in PBEsol, whose conduction band lies too low. So four distorted starting structures were relaxed again at a k-point where that band lies 0.19 eV higher. None gave a settled structure with those electrons localised in the gap. A DX centre isn't ruled out."], "on_the_method": {"known_error": "Twenty donors' levels were 0.15 eV from measured ones on average, but the seven deeper than 0.1 eV were 0.4 off and the worst 1.4; formation energies were 0.5 eV off for Schottky and Frenkel pairs, nearly all in halides, and a like calculation of neutral oxygen vacancies was 0.8 eV off."}}, "run_times": {"this_property": ["Our DFT code, r²SCAN single point (12 atoms, 36 k-points): 9 s on 4 vCPUs (Intel Xeon).", "Our DFT code, HSE06 single point with band energies (12 atoms, 80 k-points, bands at 4 k-points): 4.3 min on 16 vCPUs (AMD EPYC).", "Our DFT code, HSE06 single point (12 atoms, 80 k-points): 3.1 min on 16 vCPUs (AMD EPYC).", "Our DFT code, r²SCAN single point with band energies (12 atoms, 135 k-points, bands at 4 k-points): 23 s on 4 vCPUs (Intel Xeon).", "Our DFT code, r²SCAN DFPT permittivity and Born charges with their ground state (12 atoms, 36 k-points): 3.6 min on 16 vCPUs (AMD EPYC).", "Our DFT code, r²SCAN DFPT Γ-point phonons with their ground state (12 atoms, 36 k-points): 16 min on 16 vCPUs (AMD EPYC).", "pydefect, finite-size charge corrections, 11 runs: 2 to 3 s each on 4 vCPUs (AMD EPYC), summing to 28 s.", "Its runs, timed or not, include those on the perfect crystal, and any on an element, but not those behind its hull of competing phases."]}}